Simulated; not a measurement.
{"formula": "Sc3Zn4In2", "space_group": "C2/m", "property": "orbital make-up of the electronic states", "method": {"name": "r²SCAN, with Löwdin's projections of the states", "program": "our DFT code", "known_error": "In our tests on 61 crystals, our DFT code and VASP agreed within 0.05 eV on a centre and 1 point on a share nine times in ten, but another choice of orbitals often changes a share by 10 to 60% of itself, and typically moves a centre by 0.1 eV, or by 0.3 for an early metal's d and 0.7 for a metal's p."}, "notes": ["Our DFT code projects the states on free atoms' orbitals, made orthogonal by Löwdin's method, and our own script averages over energy, so counts and shares are approximate.", "A shell's centre is the mean energy of the middle 80% of its filled states, over all its element's atoms, and its marks are the means around their 10% and 90% points. Its count includes its share of the bonds, so a formally empty shell has one too.", "In our tests against measurement (in arXiv:1505.05245 and arXiv:2007.11150), r²SCAN put the d states of Zn and Cd 1.6 to 3.2 eV too high.", "Energies are from the Fermi level, and states are counted down to −17 eV. A shell may have gaps between its marks, so its centre is a mean and needn't be a level. Weight in a distant band can pull a mark far out, and the centre too.", "Densities of states are of both spins, and are converged to about 5%, except beside narrow peaks and in dips. Those at the Fermi level are averaged over about 0.1 eV, so beside a steep edge they take in its tail.", "The rest of the states lies in shells that aren't named, such as most elements' outer s, or in no orbital, as between the atoms. Most metals' empty p shells aren't projected on, so their neighbours' counts and shares take in part of that weight.", "The d shell of Sc is wide enough to take in part of the neighbours' states, so its weight in the filled states and at the Fermi level can be too high.", "These states are calculated without spin–orbit coupling, which would split In 5p."], "structure": {"cell": {"a": 15.591, "b": 4.416, "c": 10.26, "beta": 102.29}, "sites": [["Sc", "4i", 0.089, 0, 0.4212], ["Sc", "4i", 0.2542, 0, 0.2481], ["Sc", "4i", 0.4157, 0, 0.0778], ["Zn", "4i", 0.0373, 0, 0.1201], ["Zn", "4i", 0.2381, 0, 0.9395], ["Zn", "4i", 0.2875, 0, 0.5314], ["Zn", "4i", 0.431, 0, 0.4134], ["In", "4i", 0.0998, 0, 0.7335], ["In", "4i", 0.3772, 0, 0.7835]], "relaxed_in": "r²SCAN", "starting_structure": "a calculated one from the Alexandria database"}, "values": {"filled_shells": {"Sc 3d": {"electrons_per_atom": 2.0, "centre_eV": -1.45, "lower_mark_eV": -5.1, "upper_mark_eV": -0.2}, "Zn 3d": {"electrons_per_atom": 9.9, "centre_eV": -7.25, "lower_mark_eV": -7.6, "upper_mark_eV": -6.8}, "In 5s": {"electrons_per_atom": 1.4, "centre_eV": -5.98, "lower_mark_eV": -8.1, "upper_mark_eV": -2.7}, "In 5p": {"electrons_per_atom": 3.2, "centre_eV": -2.28, "lower_mark_eV": -5.9, "upper_mark_eV": -0.6}}, "states_at_the_fermi_level_per_eV_per_atom": 0.55, "mean_states_per_eV_per_atom_in_ranges_from_the_fermi_level": {"−1.5 to 0 eV": 0.64, "−0.3 to 0 eV": 0.66, "0 to 0.3 eV": 0.35, "0 to 1.5 eV": 0.44}, "shares_at_the_fermi_level_percent": {"Sc 3d": 69, "In 5p": 11, "Zn 3d": 1, "the rest": 18}, "states_at_the_fermi_level_per_eV_per_atom_of_its_element": {"Sc 3d": 1.14, "Zn 3d": 0.013, "In 5s": 0.008, "In 5p": 0.28}}, "ground_state": {"method": "r²SCAN", "program": "our DFT code", "energy_above_hull_meV_per_atom": 17, "magnetic_order": "none"}, "notes_on_the_results": {"notes": ["Within 1.5 eV of the Fermi level the density of states, per eV and atom and averaged over about 0.1 eV, is highest (0.81) at −0.95 eV. It stays above half of that from −1.68 to +0.13 eV, which reaches beyond those 1.5 eV. Within 1.5 eV of the Fermi level it is lowest (0.20) at +0.35 eV.", "The remaining notes are on the crystal's structure and ground state.", "The crystal's relaxation began in space group C2/m with 9 atoms in the primitive cell, and didn't keep that symmetry."]}, "run_times": {"this_property": ["Our DFT code, r²SCAN single point with density of states (36 atoms, 9×9×9 k-mesh, 16×16×16 k-mesh for the density of states): 55 min on 16 vCPUs (AMD EPYC)."]}}